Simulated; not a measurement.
{"formula": "GaPSe4", "space_group": "P-42c", "property": "effective masses", "method": {"name": "r²SCAN+rVV10 without spin–orbit coupling or phonons, as the bare bands' conductivity masses, averaged over each edge's carriers at 300 K", "program": "The DFT code and BoltzTraP2 26.3.1", "known_error": "In our tests against HSE06 with spin–orbit coupling, r²SCAN's mean masses were 8% off for the electrons of 12 semiconductors and 13% off for the holes of nine, which were mostly too light."}, "notes": ["A carrier's mass is the harmonic mean over directions.", "The distance to the next band is the least at one k-point, among the states within 0.1 eV of the edge.", "The remaining notes are on the crystal's structure and ground state.", "The gap in r²SCAN+rVV10 is typically 20 to 30% too narrow, by our tests."], "structure": {"cell": {"a": 6.111, "c": 8.85}, "sites": [["Ga", "2a", 0, 0, 0.25], ["P", "2b", 0.5, 0, 0.25], ["Se", "8n", 0.202, 0.2717, 0.6102]], "relaxed_in": "r²SCAN+rVV10", "starting_structure": "a calculated one, made by putting other elements into a structure from the Materials Project or the Crystallography Open Database and relaxing it with the learned potential PET-OMat"}, "values": {"electron_mass_mₑ": 0.76, "electron_masses_by_direction_mₑ": {"in the ab plane": 0.85, "along c": 0.63}, "electron_density_of_states_mass_mₑ": 0.74, "effective_density_of_conduction_states_at_300_K_per_cm3": 1.6e+19, "conduction_bottom_at": "Γ", "distance_to_the_next_conduction_band_eV": 0.87, "hole_mass_mₑ": 1.2, "hole_masses_by_direction_mₑ": {"in the ab plane": 1.1, "along c": 1.2}, "hole_density_of_states_mass_mₑ": 1.1, "effective_density_of_valence_states_at_300_K_per_cm3": 2.7e+19, "valence_top_at": "M", "distance_to_the_next_valence_band_eV": 0.5}, "ground_state": {"method": "r²SCAN+rVV10", "program": "dft", "energy_above_hull_meV_per_atom": 13, "magnetic_order": "none"}, "notes_on_the_results": {"notes": ["The remaining notes are on the crystal's structure and ground state.", "The crystal lies 13 meV per atom above another structure of this formula, one built by analogy with a form of GaPS₄, in space group P2_1/c."]}, "run_times": {"this_property": ["r²SCAN+rVV10 single point with band energies (12 atoms, 36 k-points, bands at 24 k-points): 21 s on 4 vCPUs (AMD EPYC).", "r²SCAN+rVV10 single point with band energies, 4 runs (12 atoms, 36 k-points): from 16 s (bands at 104 k-points) to 30 s (bands at 320 k-points) on 16 vCPUs (AMD EPYC), summing to 99 s.", "BoltzTraP2, band interpolation and Boltzmann transport (12 atoms, 5 bands, 226 irreducible k-points): 3 s on 4 vCPUs (AMD EPYC).", "Together these used 28 vCPU-minutes."]}}